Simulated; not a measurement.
{"formula": "YRhTe", "space_group": "F-43m", "property": "piezoelectric response", "method": {"name": "r²SCAN, from the Berry phases and stresses of strained cells, the Born charges and the vibrations at Γ, at 0 K", "program": "dft", "known_error": "In our tests of r²SCAN on three crystals like wurtzite, d₃₃ was 2 to 20% from the measured one, and a soft crystal's coefficients, or those whose electrons' and atoms' parts largely cancel, can be much further off."}, "notes": ["The coefficients are the independent ones of one domain, in Voigt's notation, with x along a and y in the plane of a and b. e is for a held strain, and d for a free crystal. Both change sign in the inverted crystal.", "The values leave out spin–orbit coupling."], "caution": "Some of these results are doubtful; see the notes after them.", "values": {"largest_longitudinal_e_C_per_m2": 0.13, "largest_longitudinal_d_pC_per_N": 1.4, "largest_shear_d_pC_per_N": 2.4, "size_of_hydrostatic_d_pC_per_N": 0.0, "largest_longitudinal_g_mV_m_per_N": 8.2, "largest_thickness_coupling_k2_percent": 0.1, "largest_shear_thickness_coupling_k2_percent": 0.2, "largest_clamped_film_e31f_C_per_m2": 0.13, "largest_harvesting_figure_GPa": 0.11, "e_C_per_m2": {"e14": 0.11}, "d_pC_per_N": {"d14": 2.4}, "elastic_constants_GPa": {"C11": 178, "C12": 70.0, "C44": 45.9}}, "structure": {"cell": {"a": 6.501}, "sites": [["Y", "4a", 0, 0, 0], ["Rh", "4c", 0.25, 0.25, 0.25], ["Te", "4b", 0.5, 0.5, 0.5]], "relaxed_in": "r²SCAN", "starting_structure": "a calculated one from the Alexandria database"}, "ground_state": {"method": "r²SCAN", "program": "dft", "energy_above_hull_meV_per_atom": 0, "magnetic_order": "none"}, "notes_on_the_results": {"notes": ["The longitudinal e is largest in size along [111], at +0.13 C/m². Of that, −0.17 comes from the electrons with the atoms held, and +0.30 from the atoms' shifts, to which the vibration at 184 cm⁻¹ (72% Y, 16% Rh and 12% Te, by kinetic energy) gives +0.44.", "A plate's most nearly longitudinal thickness vibration has a coupling k² of up to 0.1%, with the plate's normal along [111]. Along it, the static permittivity with the cell held is 19.0, and the stiffness against stretching is 167 GPa. A shear thickness vibration's k² is up to 0.2%, with the normal along [110]. Its motion is along (x, y, z) = (0.00, 0.00, 1.00), with an e of 0.11 C/m² in size and a stiffness at zero field of 45.9 GPa. The static permittivity along that normal is 19.0.", "In a film that its substrate holds in the plane, the transverse coefficient e₃₁,f, which is the charge on its faces for a stretch in the plane, is up to 0.13 C/m² in size, with the film's normal along (x, y, z) = (0.44, 0.44, 0.79). With that normal, e₃₁,f is −0.13 C/m² for a stretch along (x, y, z) = (0.71, −0.71, 0.00), against −0.06 for one across that. Of the −0.13, +0.18 comes from the electrons with the atoms held, and −0.31 from the atoms' shifts, to which the vibration at 184 cm⁻¹ (72% Y, 16% Rh and 12% Te, by kinetic energy) gives −0.47. The harvesting figure e₃₁,f²/ε is up to 0.11 GPa, with the normal along (x, y, z) = (0.44, 0.44, 0.79), where the film's relative permittivity is 19.0.", "In size, the largest longitudinal d is 1.4 pC/N, along [111]. The largest voltage coefficient g of a plate with electrodes on its faces, which is d over the free crystal's permittivity, both along its normal, is 8.2 mV m/N, along [111]. The largest shear coefficient of any cut is 2.4 pC/N in size, with the field along [001], and the shear in the plane normal to the field. The crystal isn't polar, so an equal pressure on all sides gives no polarisation.", "A run warned that its k-mesh is coarse for the Berry phase, since the states at two neighbouring points overlap by only 0.77. So e and the figures that follow from it may be off, by an amount that we haven't tested.", "The remaining notes are on the crystal's structure and ground state.", "Without spin–orbit coupling, a narrow gap in r²SCAN of a compound of Sb, Te, Hg or Tl can be too wide as well as too narrow."]}, "run_times": {"this_property": ["r²SCAN DFPT Γ-point phonons, permittivity and Born charges with their ground state (3 atoms, 8×8×8 k-mesh, 14×14×14 k-mesh for the density and further k-points of its own for the field's response): 41 s on 4 vCPUs (AMD EPYC).", "r²SCAN single point with Berry-phase polarisation, 3 runs (3 atoms, 10×10×10 k-mesh): 4 to 18 s each on 4 vCPUs, summing to 37 s.", "Together these used 5.2 vCPU-minutes."]}}